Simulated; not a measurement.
{"formula": "NaLiPbF6", "space_group": "P-31c", "property": "spin–orbit splittings at the band edges", "method": {"name": "r²SCAN with spin–orbit coupling", "program": "dft", "known_error": "In our tests on 11 semiconductors with no atom heavier than tellurium, r²SCAN's split-off energies were typically 5% under the measured ones (in Carrier and Wei, arXiv:cond-mat/0403409), while its gaps are usually too narrow, and its spin splittings have had only one test against measurement (Sakano et al., arXiv:1205.3005)."}, "notes": ["The bands, and so the gap, were made self-consistent with spin–orbit coupling, with no atom moved.", "The crystal has an inversion, which with time reversal keeps every level twofold, so no band's spins are split.", "The remaining notes are on the crystal's structure and ground state.", "The gap of a halide in r²SCAN is typically 25 to 35% too narrow, by our tests."], "structure": {"cell": {"a": 5.356, "c": 9.72}, "sites": [["Na", "2b", 0, 0, 0], ["Li", "2c", "1/3", "2/3", 0.25], ["Pb", "2d", "2/3", "1/3", 0.25], ["F", "12i", 0.0068, 0.3579, 0.1363]], "relaxed_in": "r²SCAN", "starting_structure": "a calculated one from the Alexandria database"}, "values": {"r²SCAN_gap_without_the_coupling_eV": 4.23, "r²SCAN_gap_with_the_coupling_eV": 4.25, "valence_top_at": "H", "conduction_bottom_at": "Γ", "valence_spin_splitting_meV": 0, "valence_spin_splitting_coefficient_α_eV_Å": 0, "conduction_spin_splitting_meV": 0, "conduction_spin_splitting_coefficient_α_eV_Å": 0}, "ground_state": {"method": "r²SCAN", "program": "dft", "energy_above_hull_meV_per_atom": 22, "magnetic_order": "none"}, "notes_on_the_results": {"notes": ["Without the coupling, neither edge is a threefold level that lies clear of the other bands, so no split-off energy is given."]}, "run_times": {"this_property": ["r²SCAN+SOC single point with band energies (18 atoms, 48 k-points, with a search for the band edges over many further k-points): 12 s on 16 vCPUs (Intel Xeon)."]}}